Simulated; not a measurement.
{"series": "Ions by the loss of F from AsH₃₋ₙFₙ, in the gas", "what_changes": "the number of H ligands that F replaces, n", "about": "These values are gathered from the members' own records, and the series may have further members that aren't given here. A pair of members is compared in the methods that have both. The methods disagree on it if two put it in opposite orders, each by more than any stated margin, and it's otherwise too close to tell if one is within that margin. Signs are counted likewise. A percentage is null where the mean size is within the margin. Agreement between methods doesn't show that they're right.", "quantities": [{"quantity": "the threshold at 0 K of dissociative attachment, with the electron on what is lost, in eV", "methods_and_checks": ["A threshold is the least energy that an electron has to bring for the parts at rest, with no barrier or resonance calculated, and a negative one means that the step gives out energy. Single points in PySCF, in a triple-zeta basis with diffuse functions (quadruple zeta for CCSD(T)), on ωB97X-D3(BJ) structures, with a shared spin–orbit shift and, unless the value is vertical, zero-point energy. A member may never have been made. Each ion has the lowest form that any start reached. Other isomers weren't searched for, and may lie lower. Thresholds of attachment aren't checked against measurements."], "members": [{"member": "e⁻ + AsHF2 → AsHF + F⁻", "ωB97M-V": 1.28, "PBE0-D3(BJ)": 1.27, "r²SCAN-D4": 1.3, "B2GP-PLYP-D3(BJ)": 1.23, "CCSD(T)": 1.32}, {"member": "e⁻ + AsF3 → AsF2 + F⁻", "ωB97M-V": 1.62, "PBE0-D3(BJ)": 1.61, "r²SCAN-D4": 1.67, "B2GP-PLYP-D3(BJ)": 1.57, "CCSD(T)": 1.69}], "agreement": {"margin": 0.05, "all methods": {"on_each_member's_sign": {"agree": 2, "disagree": 0}, "on_each_pair's_order": {"agree": 1, "disagree": 0}}, "PBE0-D3(BJ) against ωB97M-V": {"on_each_member's_sign": {"agree": 2, "disagree": 0}, "on_each_pair's_order": {"agree": 1, "disagree": 0}, "mean_difference": -0.01, "mean_absolute_difference_as_percent_of_the_mean_size": 0.7, "mean_absolute_difference_in_changes_between_members_as_percent_of_their_mean_size": 0.0}, "r²SCAN-D4 against ωB97M-V": {"on_each_member's_sign": {"agree": 2, "disagree": 0}, "on_each_pair's_order": {"agree": 1, "disagree": 0}, "mean_difference": 0.035, "mean_absolute_difference_as_percent_of_the_mean_size": 2.4, "mean_absolute_difference_in_changes_between_members_as_percent_of_their_mean_size": 8.8}, "B2GP-PLYP-D3(BJ) against ωB97M-V": {"on_each_member's_sign": {"agree": 2, "disagree": 0}, "on_each_pair's_order": {"agree": 1, "disagree": 0}, "mean_difference": -0.05, "mean_absolute_difference_as_percent_of_the_mean_size": 3.4, "mean_absolute_difference_in_changes_between_members_as_percent_of_their_mean_size": 0.0}, "CCSD(T) against ωB97M-V": {"on_each_member's_sign": {"agree": 2, "disagree": 0}, "on_each_pair's_order": {"agree": 1, "disagree": 0}, "mean_difference": 0.055, "mean_absolute_difference_as_percent_of_the_mean_size": 3.8, "mean_absolute_difference_in_changes_between_members_as_percent_of_their_mean_size": 8.8}}}, {"quantity": "the threshold at 0 K of dissociative ionisation, in eV", "methods_and_checks": ["A threshold is the least energy that an electron has to bring for the parts at rest, with no barrier or resonance calculated, and a negative one means that the step gives out energy. Single points in PySCF, in a triple-zeta basis with diffuse functions (quadruple zeta for CCSD(T)), on ωB97X-D3(BJ) structures, with a shared spin–orbit shift and, unless the value is vertical, zero-point energy. A member may never have been made. Each ion has the lowest form that any start reached. Other isomers weren't searched for, and may lie lower. The check that follows covers only the members that are marked as within it. On 16 measured thresholds of dissociative ionisation (of halomethanes, three hydrides and three carbonyls), ωB97M-V is off by a mean of 0.25 eV (2.1%), which passes the limit of 3% that was set beforehand, as do its trends."], "members": [{"member": "e⁻ + AsHF2 → AsHF⁺ + F + 2 e⁻", "ωB97M-V": 13.79, "PBE0-D3(BJ)": 13.82, "r²SCAN-D4": 14.0, "B2GP-PLYP-D3(BJ)": 13.8, "CCSD(T)": 13.86}, {"member": "e⁻ + AsF3 → AsF2⁺ + F + 2 e⁻", "ωB97M-V": 13.98, "PBE0-D3(BJ)": 13.98, "r²SCAN-D4": 14.11, "B2GP-PLYP-D3(BJ)": 13.98, "CCSD(T)": 14.06}], "agreement": {"margin": 0.05, "all methods": {"on_each_member's_sign": {"agree": 2, "disagree": 0}, "on_each_pair's_order": {"agree": 1, "disagree": 0}}, "PBE0-D3(BJ) against ωB97M-V": {"on_each_member's_sign": {"agree": 2, "disagree": 0}, "on_each_pair's_order": {"agree": 1, "disagree": 0}, "mean_difference": 0.015, "mean_absolute_difference_as_percent_of_the_mean_size": 0.1, "mean_absolute_difference_in_changes_between_members_as_percent_of_their_mean_size": 15.8}, "r²SCAN-D4 against ωB97M-V": {"on_each_member's_sign": {"agree": 2, "disagree": 0}, "on_each_pair's_order": {"agree": 1, "disagree": 0}, "mean_difference": 0.17, "mean_absolute_difference_as_percent_of_the_mean_size": 1.2, "mean_absolute_difference_in_changes_between_members_as_percent_of_their_mean_size": 42.1}, "B2GP-PLYP-D3(BJ) against ωB97M-V": {"on_each_member's_sign": {"agree": 2, "disagree": 0}, "on_each_pair's_order": {"agree": 1, "disagree": 0}, "mean_difference": 0.005, "mean_absolute_difference_as_percent_of_the_mean_size": 0.0, "mean_absolute_difference_in_changes_between_members_as_percent_of_their_mean_size": 5.3}, "CCSD(T) against ωB97M-V": {"on_each_member's_sign": {"agree": 2, "disagree": 0}, "on_each_pair's_order": {"agree": 1, "disagree": 0}, "mean_difference": 0.075, "mean_absolute_difference_as_percent_of_the_mean_size": 0.5, "mean_absolute_difference_in_changes_between_members_as_percent_of_their_mean_size": 5.3}}}, {"quantity": "the threshold at 0 K of dissociative attachment, with the electron on what remains, in eV", "methods_and_checks": ["A threshold is the least energy that an electron has to bring for the parts at rest, with no barrier or resonance calculated, and a negative one means that the step gives out energy. Single points in PySCF, in a triple-zeta basis with diffuse functions (quadruple zeta for CCSD(T)), on ωB97X-D3(BJ) structures, with a shared spin–orbit shift and, unless the value is vertical, zero-point energy. A member may never have been made. Each ion has the lowest form that any start reached. Other isomers weren't searched for, and may lie lower. Thresholds of attachment aren't checked against measurements."], "members": [{"member": "e⁻ + AsHF2 → AsHF⁻ + F", "ωB97M-V": 3.4, "PBE0-D3(BJ)": 3.34, "r²SCAN-D4": 3.46, "B2GP-PLYP-D3(BJ)": 3.45, "CCSD(T)": 3.44}, {"member": "e⁻ + AsF3 → AsF2⁻ + F", "ωB97M-V": 3.8, "PBE0-D3(BJ)": 3.76, "r²SCAN-D4": 3.94, "B2GP-PLYP-D3(BJ)": 3.85, "CCSD(T)": 3.89}], "agreement": {"margin": 0.05, "all methods": {"on_each_member's_sign": {"agree": 2, "disagree": 0}, "on_each_pair's_order": {"agree": 1, "disagree": 0}}, "PBE0-D3(BJ) against ωB97M-V": {"on_each_member's_sign": {"agree": 2, "disagree": 0}, "on_each_pair's_order": {"agree": 1, "disagree": 0}, "mean_difference": -0.05, "mean_absolute_difference_as_percent_of_the_mean_size": 1.4, "mean_absolute_difference_in_changes_between_members_as_percent_of_their_mean_size": 5.0}, "r²SCAN-D4 against ωB97M-V": {"on_each_member's_sign": {"agree": 2, "disagree": 0}, "on_each_pair's_order": {"agree": 1, "disagree": 0}, "mean_difference": 0.1, "mean_absolute_difference_as_percent_of_the_mean_size": 2.8, "mean_absolute_difference_in_changes_between_members_as_percent_of_their_mean_size": 20.0}, "B2GP-PLYP-D3(BJ) against ωB97M-V": {"on_each_member's_sign": {"agree": 2, "disagree": 0}, "on_each_pair's_order": {"agree": 1, "disagree": 0}, "mean_difference": 0.05, "mean_absolute_difference_as_percent_of_the_mean_size": 1.4, "mean_absolute_difference_in_changes_between_members_as_percent_of_their_mean_size": 0.0}, "CCSD(T) against ωB97M-V": {"on_each_member's_sign": {"agree": 2, "disagree": 0}, "on_each_pair's_order": {"agree": 1, "disagree": 0}, "mean_difference": 0.065, "mean_absolute_difference_as_percent_of_the_mean_size": 1.8, "mean_absolute_difference_in_changes_between_members_as_percent_of_their_mean_size": 12.5}}}]}